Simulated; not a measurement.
{"formula": "Cu3Au3Al2", "space_group": "Immm", "property": "electric field gradients and quadrupole couplings", "method": {"name": "r²SCAN", "program": "dft", "known_error": "In our tests on 74 crystals, 83 quadrupole couplings of various elements lay typically 10% from the measured ones, and within 25% four times in five, though small ones can be far off."}, "notes": ["Spin–orbit coupling is left out, which can move the gradients at and beside Au. In our tests it moved some heavy elements' by next to nothing, and Bi's in Bi₂Se₃ by over half."], "caution": "Some of these results are doubtful; see the notes after them.", "structure": {"cell": {"a": 4.543, "b": 4.608, "c": 11.209}, "sites": [["Cu", "2a", 0, 0, 0], ["Cu", "4j", 0.5, 0, 0.3829], ["Au", "2c", 0.5, 0.5, 0], ["Au", "4j", 0.5, 0, 0.1408], ["Al", "4i", 0, 0, 0.2495]], "relaxed_in": "r²SCAN", "starting_structure": "a calculated one from the Alexandria database"}, "values": {"sites": null}, "ground_state": {"method": "r²SCAN", "program": "dft", "energy_above_hull_meV_per_atom": 76, "magnetic_order": "none"}, "notes_on_the_results": {"notes": ["The gradients are for atoms at rest. Vzz is the tensor's principal value of largest size, in 10²¹ V/m², and η its asymmetry. C_Q is the size of eQVzz/h, for ¹⁹⁷Au, which has spin 3/2 and Q = +547 mb (Stone, IAEA, INDC(NDS)-0833, 2021). A site's number counts its element's sites in the structure's order. None is given as a value, since a gradient at Au didn't settle.", "The gradient at Au1 didn't settle, since its Vzz of about +0.27 changes by 0.23 on a coarser mesh of k-points.", "At Au2, Vzz = −8.16 along c (towards a neighbouring Cu) and η = 0.50, so ¹⁹⁷Au has C_Q = 108 MHz and its NQR line at 56.1 MHz. A coarser mesh of k-points changes it by 5%.", "By Löwdin's projections, Au2's d orbitals hold 9.62 electrons, and dxy + dx²−y² − (dxz + dyz)/2 − dz² is −0.03, with z along the axis of Vzz. These counts move charge from anions to cations, so they compare only between sites with like neighbours, and to about 0.03 electron. A positive imbalance makes Vzz more positive, but uneven p orbitals, which aren't counted, often outweigh it.", "Vzz at other sites: Cu1 −0.81, Cu2 −3.44, Al −0.74.", "At another element's site that isn't called unsure, a coarser mesh of k-points may change the gradient by up to a quarter, or by 0.04 × 10²¹ V/m² where it is small."]}, "run_times": {"this_property": ["r²SCAN single point with electric field gradients, 2 runs (8 atoms, 800 eV cutoff): 32 s (1,600 k-points) and 81 s (3,600 k-points) on 16 vCPUs (Intel Xeon).", "r²SCAN single point (8 atoms, 864 k-points): 80 s on 4 vCPUs (Intel Xeon).", "Together these used 35 vCPU-minutes."]}}